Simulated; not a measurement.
{"formula": "Na3AlF6", "space_group": "P2_1/c", "property": "relaxed structure and ground state", "method": {"name": "PBE", "program": "VASP 6.6.1", "in_general": "The crystal is relaxed with density functional theory in VASP, a plane-wave PAW code, using PBE, a GGA functional, with spin. DFT starts from a learned potential's guess (PET-MAD or PET-OMat) where that lies near the starting structure, and from the starting structure too where the guess goes far. A few collinear magnetic orders are tried wherever a moment survives, and the relaxation keeps the starting symmetry unless such an order lowers it. All this is at 0 K, for perfectly ordered crystals, without zero-point energy, spin–orbit coupling, a Hubbard U or long-range dispersion forces. VASP gives the energies, forces and stresses, and our own optimiser moves the atoms and the cell, with the stress corrected for the finite cutoff."}, "values": {"volume_Å3_per_atom": 12.34, "density_g_per_cm3": 2.83, "formation_energy_eV_per_atom": -3.122, "band_gap_eV": 6.67, "least_direct_gap_eV": 6.72, "magnetic_order": "none"}, "structure": {"cell": {"a": 5.487, "b": 5.689, "c": 9.612, "beta": 124.68}, "sites": [["Na", "2a", 0, 0, 0], ["Na", "4e", 0.23, 0.053, 0.7458], ["Al", "2d", 0.5, 0, 0.5], ["F", "4e", 0.1815, 0.1754, 0.4526], ["F", "4e", 0.2678, 0.7337, 0.4323], ["F", "4e", 0.3907, 0.0498, 0.2825]], "relaxed_in": "PBE", "starting_structure": "a measured one from the Crystallography Open Database", "before_relaxation": {"space_group": "P2_1/c", "cell": {"a": 5.405, "b": 5.593, "c": 9.448, "beta": 124.71}, "sites": [["Na", "2a", 0, 0, 0], ["Na", "4e", 0.2344, 0.052, 0.7482], ["Al", "2d", 0.5, 0, 0.5], ["F", "4e", 0.1785, 0.1765, 0.453], ["F", "4e", 0.2715, 0.7285, 0.4362], ["F", "4e", 0.3848, 0.0436, 0.2818]]}}, "measured": ["Measured at an unlisted temperature: a = 5.405 Å, b = 5.593 Å, c = 9.448 Å and β = 124.71° (Ross et al., Journal of Solid State Chemistry, 2003; COD 9012281). The relaxed volume is 5.1% larger. In the measured cell, the relaxed fractional coordinates put every atom within 0.05 Å of its measured place."], "notes_on_the_results": {"notes": ["Relaxed Na₃AlF₆: space group P2_1/c, 20 atoms in the primitive cell, 12.34 Å³ per atom, 2.83 g/cm³", "Neighbours: Na1 has 6 F (2 at 2.26 and 4 at 2.33 Å) [NaF₆ octahedron, angles 85 to 95°]. Na2 has 8 F at 2.32 to 2.92 Å [1 more F at 3.31 Å]. Al has 6 F (2 at 1.83 and 4 at 1.84 Å) [AlF₆ octahedron]. F1 has 1 Al at 1.83 Å and 4 Na (2 at 2.26 to 2.35 and 2 at 2.65 to 2.76 Å). F2 has 1 Al at 1.84 Å and 4 Na (3 at 2.33 to 2.56 and 1 at 2.92 Å). F3 has 1 Al at 1.84 Å and 3 Na (1 at 2.32, 1 at 2.33 and 1 at 2.38 Å). The shortest Na–Na distance is 3.20 Å and Na–Al 3.24 Å.", "Formation energy: −3.122 eV per atom, from bcc Na (space group Im-3m), fcc Al (space group Fm-3m) and F₂ molecules.", "Magnetism: no moments survive from a start with parallel spins.", "Band gap (PBE): 6.67 eV, indirect, from the zone-boundary point k = (0.5, 0, 0) to Γ. The least direct gap is 6.72 eV, at Γ. Here k is in the reciprocal axes of the conventional cell."]}, "run_times": {"this_calculation": ["VASP, PBE single point, 2 runs (20 atoms): 34 s (24 k-points, spin-polarised, light settings) and 42 s (90 k-points) on 32 vCPUs.", "The learned potential PET-OMat, finite-difference Hessian to precondition DFT's relaxation (20 atoms): 11 s on 4 vCPUs (AMD EPYC).", "VASP, PBE relaxation (20 atoms, 24 k-points, 4 steps): 70 s on 32 vCPUs (AMD EPYC).", "VASP, PBE single point with band energies (20 atoms, 36 k-points, bands at 127 k-points): 2.4 min on 32 vCPUs (Intel Xeon).", "Together these used 2.6 vCPU-hours."]}}